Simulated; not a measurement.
{"formula": "ZnSnVF6", "space_group": "P-31c", "property": "electronic permittivity and Born charges", "method": {"name": "HSE06 perturbation theory, with the ions held, on the structure from r²SCAN+U (U = 1 eV on V), in its magnetic order", "program": "dft", "known_error": "In our tests of HSE06 on 15 magnetic insulators, beside four in which it gave no value or didn't finish, the electronic permittivity was typically 6% from the measured one, and no crystal's mean error was much over 10%, except in two compounds of Eu, whose values were 20 and 51% too high."}, "notes": ["The indices and the reflectance, at normal incidence, hold well below the gap and above the vibrations, and the polarisability is by Clausius and Mossotti's relation. A single permittivity is a mean over directions, and the single index and the reflectance follow from the mean electronic permittivity. The principal indices are listed lowest first, and the birefringence is their spread.", "Tensors have x along a and y in the plane of a and b, and a Born tensor is that of the atom at its site's listed position, with a row for each direction of the field.", "The structure's stability wasn't tested in HSE06.", "The values leave out spin–orbit coupling.", "The remaining notes are on the crystal's structure and ground state.", "In our tests on five chlorides and bromides, the gap in r²SCAN with a U was up to 1.5 eV too narrow. We have tested no fluoride, whose gap may be several eV too narrow.", "r²SCAN+U can choose the wrong magnetic order, or give one to a crystal that really has none."], "caution": "The crystal's structure or ground state is in some doubt; see the notes after the results.", "values": {"electronic_permittivity": 2.7, "refractive_index": 1.64, "principal_refractive_indices": [1.642, 1.642, 1.649], "birefringence": 0.008, "reflectance_below_the_gap": 0.059, "electronic_polarisability_Å3_per_formula_unit": 11.2, "electronic_permittivity_tensor": [[2.7, 0, 0], [0, 2.7, 0], [0, 0, 2.72]], "born_charges_e": [{"site": "Zn", "mean": 2.41, "tensor": [[2.48, 0, 0], [0, 2.48, 0], [0, 0, 2.26]]}, {"site": "Sn", "mean": 3.23, "tensor": [[3.09, -0.02, 0], [0.02, 3.09, 0], [0, 0, 3.51]]}, {"site": "V", "mean": 2.12, "tensor": [[2.2, 0, 0], [0, 2.2, 0], [0, 0, 1.95]]}, {"site": "F", "mean": -1.29, "tensor": [[-1.21, 0.22, 0.44], [0.17, -1.39, -0.67], [0.43, -0.67, -1.29]]}]}, "structure": {"cell": {"a": 5.416, "c": 10.153}, "sites": [["Zn", "2c", "1/3", "2/3", 0.25], ["Sn", "2b", 0, 0, 0], ["V", "2d", "2/3", "1/3", 0.25], ["F", "12i", 0.0072, 0.362, 0.1414]], "relaxed_in": "r²SCAN+U (U = 1 eV on V)", "starting_structure": "a calculated one from the Alexandria database"}, "ground_state": {"method": "r²SCAN+U", "program": "dft", "energy_above_hull_meV_per_atom": 77, "magnetic_order": "ferromagnetic", "kind_of_order_is_decided_in_this_method": false}, "notes_on_the_results": {"notes": ["The remaining notes are on the crystal's structure and ground state.", "The magnetic order is undecided, since the lowest states are too close to rank with confidence.", "The gap depends on the order: in r²SCAN+U and on the same k-points, another state, with opposed spins and no net moment, has a gap that is 0.11 eV wider."]}, "run_times": {"this_property": ["HSE06 single point (18 atoms, 32 k-points, spin-polarised): 31 s on 16 vCPUs (AMD EPYC).", "HSE06 DFPT permittivity and Born charges with their ground state (18 atoms, 32 k-points, further k-points of its own for the field's response, spin-polarised): 3.5 min on 32 vCPUs (AMD EPYC).", "Together these used 2.0 vCPU-hours."]}}